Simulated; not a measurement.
{"series": "Capture at the (-1/-2) level of defects on a site of In in bixbyite In₂O₃", "what_changes": "the atom that is put in", "about": "These values are gathered from the members' own records, and the series may have further members that aren't given here. A pair of members is compared in the methods that have both. The methods disagree on it if two put it in opposite orders, each by more than any stated margin, and it's otherwise too close to tell if one is within that margin. Signs are counted likewise. A percentage is null where the mean size is within the margin. Agreement between methods doesn't show that they're right.", "quantities": [{"quantity": "the level above the valence band, in eV", "methods_and_checks": ["DFT, in supercells of 120 to 224 sites, with the screened hybrid HSE06, r²SCAN with 1/ε∞ of exact exchange (DD-r²SCAN), the middle-range hybrid HISS and plain r²SCAN. Each has its own band edges and its own curves, along the line between the two charges' minima. A small v is a vacancy. HSE06's levels passed their lab check, missing 55 measured ones, mostly in Si, Ge and GaN, by 0.13 eV on average (10% of the gap), while HISS's and r²SCAN's failed it. HSE06's differences within a host missed by 0.14 eV, nearly their own mean size, its only three in oxides were about 0.4 eV too shallow, and no gate oxide or silicon nitride was checked."], "members": [{"member": "Li_In", "note": "It lies on site 2 of In's 2 kinds (6 O at a mean 2.19 Å in the crystal). -1 is never the stable charge. Its own record has further notes.", "HSE06": 1.38, "DD-r²SCAN": 1.95, "HISS": 1.9, "r²SCAN": 0.77}, {"member": "Na_In", "note": "It lies on site 1 of In's 2 kinds (6 O at a mean 2.18 Å in the crystal). -1 is never the stable charge.", "HSE06": 1.15, "DD-r²SCAN": 1.71, "HISS": 1.66, "r²SCAN": 0.57}], "agreement": {"margin": 0.03, "all methods": {"on_each_member's_sign": {"agree": 2, "disagree": 0}, "on_each_pair's_order": {"agree": 1, "disagree": 0}}, "DD-r²SCAN against HSE06": {"on_each_member's_sign": {"agree": 2, "disagree": 0}, "on_each_pair's_order": {"agree": 1, "disagree": 0}, "mean_difference": 0.565, "mean_absolute_difference_as_percent_of_the_mean_size": 44.7, "mean_absolute_difference_in_changes_between_members_as_percent_of_their_mean_size": 4.3}, "HISS against HSE06": {"on_each_member's_sign": {"agree": 2, "disagree": 0}, "on_each_pair's_order": {"agree": 1, "disagree": 0}, "mean_difference": 0.515, "mean_absolute_difference_as_percent_of_the_mean_size": 40.7, "mean_absolute_difference_in_changes_between_members_as_percent_of_their_mean_size": 4.3}, "r²SCAN against HSE06": {"on_each_member's_sign": {"agree": 2, "disagree": 0}, "on_each_pair's_order": {"agree": 1, "disagree": 0}, "mean_difference": -0.595, "mean_absolute_difference_as_percent_of_the_mean_size": 47.0, "mean_absolute_difference_in_changes_between_members_as_percent_of_their_mean_size": 13.0}}}, {"quantity": "the mean of the two charges' relaxation energies, in eV", "methods_and_checks": ["DFT, in supercells of 120 to 224 sites, with the screened hybrid HSE06, r²SCAN with 1/ε∞ of exact exchange (DD-r²SCAN), the middle-range hybrid HISS and plain r²SCAN. Each has its own band edges and its own curves, along the line between the two charges' minima. A small v is a vacancy. These missed their lab check: 20 in HSE06, mostly in GaN, were too large by 0.17 eV on average (53% of their mean), as an offset and not a factor, though changes within a host were good to 28%."], "members": [{"member": "Li_In", "note": "It lies on site 2 of In's 2 kinds (6 O at a mean 2.19 Å in the crystal). -1 is never the stable charge. Its own record has further notes. r²SCAN's rests on an extended curve.", "HSE06": 1.03, "DD-r²SCAN": 1.19, "HISS": 1.3, "r²SCAN": 0.65}, {"member": "Na_In", "note": "It lies on site 1 of In's 2 kinds (6 O at a mean 2.18 Å in the crystal). -1 is never the stable charge. HSE06's and r²SCAN's rest on an extended curve.", "HSE06": 1.01, "DD-r²SCAN": 1.15, "HISS": 1.3, "r²SCAN": 0.31}], "agreement": {"margin": 0.03, "all methods": {"on_each_member's_sign": {"agree": 2, "disagree": 0}, "on_each_pair's_order": {"agree": 0, "disagree": 0, "too_close_to_tell": 1}}, "DD-r²SCAN against HSE06": {"on_each_member's_sign": {"agree": 2, "disagree": 0}, "on_each_pair's_order": {"agree": 0, "disagree": 0, "too_close_to_tell": 1}, "mean_difference": 0.15, "mean_absolute_difference_as_percent_of_the_mean_size": 14.7, "mean_absolute_difference_in_changes_between_members_as_percent_of_their_mean_size": null}, "HISS against HSE06": {"on_each_member's_sign": {"agree": 2, "disagree": 0}, "on_each_pair's_order": {"agree": 0, "disagree": 0, "too_close_to_tell": 1}, "mean_difference": 0.28, "mean_absolute_difference_as_percent_of_the_mean_size": 27.5, "mean_absolute_difference_in_changes_between_members_as_percent_of_their_mean_size": null}, "r²SCAN against HSE06": {"on_each_member's_sign": {"agree": 2, "disagree": 0}, "on_each_pair's_order": {"agree": 0, "disagree": 0, "too_close_to_tell": 1}, "mean_difference": -0.54, "mean_absolute_difference_as_percent_of_the_mean_size": 52.9, "mean_absolute_difference_in_changes_between_members_as_percent_of_their_mean_size": null}}}, {"quantity": "the classical barrier to capturing an electron, in eV, where the level is in the gap and the curves give one under 2.5", "methods_and_checks": ["DFT, in supercells of 120 to 224 sites, with the screened hybrid HSE06, r²SCAN with 1/ε∞ of exact exchange (DD-r²SCAN), the middle-range hybrid HISS and plain r²SCAN. Each has its own band edges and its own curves, along the line between the two charges' minima. A small v is a vacancy. These missed their lab check: half of 16 in HSE06 were 0.12 to 2.3 eV where the measured activation energy is under 0.09, so a high one doesn't show that the real capture is slow."], "members": [{"member": "Li_In", "note": "It lies on site 2 of In's 2 kinds (6 O at a mean 2.19 Å in the crystal). -1 is never the stable charge. Its own record has further notes.", "HSE06": 0.0, "DD-r²SCAN": 0.02, "HISS": 0.02, "r²SCAN": 0.0}, {"member": "Na_In", "note": "It lies on site 1 of In's 2 kinds (6 O at a mean 2.18 Å in the crystal). -1 is never the stable charge.", "HSE06": 0.01, "DD-r²SCAN": 0.05, "HISS": 0.04}]}, {"quantity": "the classical barrier to capturing a hole, in eV, where the level is in the gap and the curves give one under 2.5", "methods_and_checks": ["DFT, in supercells of 120 to 224 sites, with the screened hybrid HSE06, r²SCAN with 1/ε∞ of exact exchange (DD-r²SCAN), the middle-range hybrid HISS and plain r²SCAN. Each has its own band edges and its own curves, along the line between the two charges' minima. A small v is a vacancy. These missed their lab check: half of 16 in HSE06 were 0.12 to 2.3 eV where the measured activation energy is under 0.09, so a high one doesn't show that the real capture is slow."], "members": [{"member": "Li_In", "note": "It lies on site 2 of In's 2 kinds (6 O at a mean 2.19 Å in the crystal). -1 is never the stable charge. Its own record has further notes. HSE06's, DD-r²SCAN's, HISS's and r²SCAN's rest on an extended curve.", "HSE06": 0.05, "r²SCAN": 0.08}, {"member": "Na_In", "note": "It lies on site 1 of In's 2 kinds (6 O at a mean 2.18 Å in the crystal). -1 is never the stable charge. HSE06's, HISS's and r²SCAN's rest on an extended curve.", "HSE06": 0.04, "HISS": 0.08, "r²SCAN": 0.07}]}]}